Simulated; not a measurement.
{"formula": "MgMn2O4", "space_group": "P1", "property": "relaxed structure and formation energy", "method": {"name": "r²SCAN+U (U = 1.7 eV on Mn)", "program": "dft", "known_error": "On oxides and halides with a U in our tests, it missed measured formation enthalpies by 0.03 eV per atom and volumes by 1% on average. Its competing phases and elements may have used any of our builds. Put on one zero, their energies agreed within 0.13 meV per atom in nine of ten, but about one magnetic run in fifty ended in another state."}, "notes": ["A learned potential took the relaxation's first steps, and DFT finished it. No distortion of lower symmetry was looked for, except any that an order of spins or orbitals brings, so the crystal may be unstable against one.", "The hull is built from a list of measured and predicted phases of these elements, in the same method. Most of those were relaxed by a learned potential and then loosely by DFT, which in a few left the potential's cell as it was.", "The energies of the metals with a U, and of O₂, F₂ and Cl₂, each have a shift that is fitted to measured formation enthalpies.", "A label such as Mg1 counts that element's sites, in the structure's order.", "The formation energy is relative to hcp Mg, Mn's fitted energy and O₂'s fitted energy.", "In our tests on oxides, the gap in r²SCAN with a U missed measured ones by 0.5 eV on average, and was about as often too wide as too narrow.", "r²SCAN+U can choose the wrong magnetic order, or give one to a crystal that really has none."], "caution": "Some of these results are doubtful; see the notes after them.", "values": {"formation_energy_eV_per_atom": -2.315, "energy_above_hull_meV_per_atom": 20, "band_gap_eV": 0.63, "gap_is_direct": false, "least_direct_gap_eV": 0.86, "density_g_per_cm3": 4.38, "volume_Å3_per_atom": 10.73, "magnetic_order": "ferrimagnetic", "kind_of_order_is_decided_in_this_method": false, "net_moment_μB_per_formula_unit": 5.5, "dimensions_of_bonding": 3, "is_polar": true, "nearest_neighbours_Å": {"Mn–O": 1.85, "Mg–O": 1.96}, "neighbours": {"Mg1 and Mg3": "4 O at 1.96 to 2.02 Å [MgO₄ tetrahedron]", "Mg2 and Mg4": "6 O at 2.04 to 2.10 Å [MgO₆ octahedron, angles 78 to 101°]", "Mn1, Mn3, Mn7 and Mn8": "6 O at 1.92 to 2.28 Å [MnO₆ octahedron, uneven bonds, angles 77 to 103°]", "Mn2": "4 O (2 at 2.03, 1 at 2.05 and 1 at 2.06 Å) [MnO₄ tetrahedron, angles 104 to 113°]", "Mn4 and Mn5": "6 O at 1.85 to 1.95 Å [MnO₆ octahedron, angles 83 to 96°]", "Mn6": "4 O (1 at 1.99, 1 at 2.00 and 2 at 2.03 Å) [MnO₄ tetrahedron, angles 106 to 117°]", "O1, O5 and O6": "3 Mn at 1.93 to 2.05 Å and 1 Mg at 2.06 to 2.10 Å", "O2": "3 Mn (1 at 1.92, 1 at 2.18 and 1 at 2.20 Å) and 1 Mg at 1.96 Å", "O3 and O11": "4 Mn at 1.85 to 2.28 Å", "O4, O7, O8, O12 and O16": "2 Mn at 1.92 to 1.98 Å and 2 Mg at 1.99 to 2.09 Å", "O9 and O13": "3 Mn at 1.90 to 2.03 Å and 1 Mg at 2.07 Å", "O10": "3 Mn (1 at 1.94, 1 at 1.95 and 1 at 2.28 Å) and 1 Mg at 2.01 Å", "O14": "3 Mn (1 at 1.85, 1 at 2.00 and 1 at 2.20 Å) and 1 Mg at 2.04 Å", "O15": "2 Mn at 1.92 and 2.21 Å and 2 Mg at 1.96 and 2.04 Å"}, "shortest_distances_of_other_pairs_Å": {"Mn–Mn": 2.92, "Mg–Mn": 2.93, "Mg–Mg": 3.45}, "lowest_mixture_of_other_formulas": [{"formula": "MgMn5O8", "space_group": "I-4m2", "share_of_atoms": 0.667, "formation_energy_eV_per_atom": -2.196, "structure_is_from": "the Materials Project"}, {"formula": "Mg2MnO4", "space_group": "P4_122", "share_of_atoms": 0.333, "formation_energy_eV_per_atom": -2.598, "structure_is_by_analogy": true}], "energy_above_that_mixture_meV_per_atom": 15}, "measured": ["Measured on MgMn2O4 (phase not stated): saturation moment per atom 0.029 μB (4.2 K, approximate).", "Measured on MgMn2O4 (I41/amd): volume 10.88 Å³/atom (diffraction)."], "structure": {"cell": {"a": 5.941, "b": 5.98, "c": 8.459, "alpha": 89.93, "beta": 90.44, "gamma": 91.7}, "sites": [["Mg", "1a", 0, 0, 0], ["Mg", "1a", 0.2317, 0.0015, 0.6253], ["Mg", "1a", 0.4962, 0.495, 0.507], ["Mg", "1a", 0.7342, 0.5048, 0.1221], ["Mn", "1a", 0.2274, 0.5048, 0.1205], ["Mn", "1a", 0.4653, 0.0091, 0.244], ["Mn", "1a", 0.4804, 0.2556, 0.873], ["Mn", "1a", 0.483, 0.752, 0.8693], ["Mn", "1a", 0.7341, 0.0036, 0.6285], ["Mn", "1a", 0.9663, 0.51, 0.7432], ["Mn", "1a", 0.9807, 0.7526, 0.3732], ["Mn", "1a", 0.98, 0.2588, 0.3773], ["O", "1a", 0.1885, 0.0083, 0.3837], ["O", "1a", 0.2193, 0.4821, 0.38], ["O", "1a", 0.2547, 0.5342, 0.864], ["O", "1a", 0.2767, 0.9937, 0.8679], ["O", "1a", 0.4643, 0.2811, 0.0995], ["O", "1a", 0.4758, 0.7339, 0.0996], ["O", "1a", 0.4926, 0.7757, 0.6393], ["O", "1a", 0.5047, 0.2246, 0.6457], ["O", "1a", 0.6872, 0.5139, 0.8791], ["O", "1a", 0.7277, 0.9725, 0.8573], ["O", "1a", 0.7319, 0.0319, 0.4002], ["O", "1a", 0.7646, 0.5031, 0.367], ["O", "1a", 0.956, 0.7837, 0.6021], ["O", "1a", 0.9689, 0.2139, 0.6348], ["O", "1a", 0.9885, 0.2827, 0.1168], ["O", "1a", 0.9979, 0.7359, 0.1436]], "relaxed_in": "r²SCAN+U (U = 1.7 eV on Mn)", "before_relaxation": {"source": "a calculated one from the Materials Project", "space_group": "P1", "cell": {"a": 6.026, "b": 6.07, "c": 8.574, "alpha": 90.05, "beta": 90.39, "gamma": 91.86}, "sites": [["Mg", "1a", 0, 0, 0], ["Mg", "1a", 0.2327, 0.0009, 0.6247], ["Mg", "1a", 0.4972, 0.4939, 0.505], ["Mg", "1a", 0.7368, 0.5038, 0.1219], ["Mn", "1a", 0.2301, 0.5035, 0.1184], ["Mn", "1a", 0.4662, 0.0092, 0.2436], ["Mn", "1a", 0.4818, 0.2531, 0.8731], ["Mn", "1a", 0.4829, 0.7514, 0.8697], ["Mn", "1a", 0.7343, 0.0032, 0.6265], ["Mn", "1a", 0.9676, 0.5088, 0.7424], ["Mn", "1a", 0.9817, 0.7539, 0.3721], ["Mn", "1a", 0.9826, 0.2586, 0.3773], ["O", "1a", 0.1901, 0.0082, 0.3839], ["O", "1a", 0.2211, 0.4822, 0.3769], ["O", "1a", 0.2537, 0.5296, 0.8658], ["O", "1a", 0.2745, 0.9927, 0.8671], ["O", "1a", 0.4722, 0.2787, 0.0997], ["O", "1a", 0.4775, 0.7311, 0.1], ["O", "1a", 0.4919, 0.7737, 0.6383], ["O", "1a", 0.5044, 0.2248, 0.6443], ["O", "1a", 0.6901, 0.5127, 0.8784], ["O", "1a", 0.7271, 0.9742, 0.8571], ["O", "1a", 0.7347, 0.029, 0.3979], ["O", "1a", 0.7663, 0.5023, 0.3666], ["O", "1a", 0.9589, 0.7821, 0.6027], ["O", "1a", 0.9729, 0.2162, 0.6329], ["O", "1a", 0.9924, 0.2835, 0.1153], ["O", "1a", 0.9963, 0.7372, 0.143]]}}, "notes_on_the_results": {"notes": ["Through their 4 O, Mg1 and Mg3 each share corners with 3 Mg (Mg–O–Mg 116 to 128°) and 9 Mn. Through their 6 O, Mg2 and Mg4 each share edges with 6 Mn, and corners with 3 Mg (Mg–O–Mg 116 to 128°) and 3 Mn. Through its 4 to 6 O, each Mn shares edges with 0 to 2 Mg and 0 to 4 Mn, and corners with 3 Mg and 3 to 9 Mn (Mn–O–Mn 110 to 132°).", "The crystal lies 20 meV per atom above another structure of this formula, a measured one (COD 1528844) in space group I4_1/amd. That structure has a formation energy of −2.335 eV per atom and 11.0 Å³ per atom, and is listed with 14 atoms in its primitive cell. On its own mesh of k-points, that structure's gap is 1.7 eV in r²SCAN+U (a full calculation may find another magnetic order, and a gap that differs by about 1 eV).", "The magnetic order is undecided, since the lowest states are too close to rank with confidence.", "The gap depends on the order: in r²SCAN+U and on the same k-points, another state, with a net moment of 3.5 μB per formula unit, has a gap that is 0.20 eV wider.", "Occupations of the d shells' natural orbitals, out of 1 for each spin, with U = 1.7 eV on Mn: Mn1, majority 1.00, 0.99 × 2, 0.98, 0.48 and minority 0.24, 0.16, 0.08, 0.06, 0.05; Mn2, majority 1.00, 0.99, 0.98 × 2, 0.97 and minority 0.08 × 2, 0.07, 0.03 × 2; Mn3, majority 1.00, 0.99 × 2, 0.98, 0.47 and minority 0.25, 0.16, 0.09, 0.06, 0.05; Mn4, majority 1.00, 0.99 × 2, 0.51, 0.48 and minority 0.34, 0.30, 0.12 × 3. Other sites are left out.", "The electrons with a U may settle in several states, and this is the lowest that a search found in this cell.", "The band gap is indirect, from the zone-boundary point k = (0.5, 0, −0.5) to the zone-boundary point k = (0.5, −0.5, 0). Both edges of the gap belong to the majority spin. The least direct gap within one spin lies at the zone-boundary point k = (0.5, −0.5, 0). Here k is in the reciprocal axes of the conventional cell."]}, "run_times": {"relaxation_and_ground_state": ["The learned potential PET-OMat, first guess at the structure, which DFT may not use (28 atoms): 15 s on 4 vCPUs (AMD EPYC).", "r²SCAN+U single point, 67 runs (spin-polarised): from 8 s (28 atoms, 24 k-points, light settings) to 2.5 min (28 atoms, 160 k-points) on 16 vCPUs, summing to 32 min.", "r²SCAN+U search for the lowest filling of the orbitals, 2 runs (28 atoms, 8 k-points, spin-polarised, light settings): 15 to 55 s each on 4 vCPUs (AMD EPYC).", "r²SCAN+U relaxation, 7 runs (spin-polarised): from 42 s (28 atoms, 64 k-points, 8 steps) to 68 s (56 atoms, 36 k-points, 8 steps) on 16 vCPUs (AMD EPYC), summing to 6.1 min.", "r²SCAN+U single point with band energies, 3 runs (28 atoms, 160 k-points, spin-polarised): from 53 s (bands at 30 k-points) to 2.4 min (bands at 52 k-points) on 16 vCPUs, summing to 5.2 min.", "Together these used 12 vCPU-hours."]}}